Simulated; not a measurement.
{"formula": "Y2CoIrAl4", "space_group": "Amm2", "property": "relaxed structure and formation energy", "method": {"name": "r²SCAN", "program": "dft", "known_error": "On alloys and other crystals with few anions or none in our tests, it missed measured formation enthalpies by 0.05 eV per atom and volumes by 1.5% on average. Its competing phases and elements may have used any of our builds. Put on one zero, their energies agreed within 0.13 meV per atom in nine of ten, but about one magnetic run in fifty ended in another state."}, "notes": ["A learned potential took the relaxation's first steps, and DFT finished it. No distortion of lower symmetry was looked for, except any that an order of spins or orbitals brings, so the crystal may be unstable against one.", "The values with spin–orbit coupling rest on a further run, with no atom moved. All the others leave it out.", "The hull is built from a list of measured and predicted phases of these elements, in the same method. Most of those were relaxed by a learned potential and then loosely by DFT, which in a few left the potential's cell as it was.", "In our tests the cohesive energies of 22 transition metals missed by 0.4 eV per atom on average, and a compound carries its elements' errors in proportion.", "The states at the Fermi level are averaged over about 0.1 eV.", "A label such as Y1 counts that element's sites, in the structure's order.", "Our list of phases has no other structure of this formula, so none was compared.", "r²SCAN puts the magnetic metals Cr, Fe and Co too low in energy beside many of their compounds, so one that has been made can seem unstable, most of all where that element is among its competing phases. In our tests, the formation energies of CoSb, Co₂P, Zr₂Co, HfCo₂, FeGe, FeSi and Cr₃Si lay about 0.1 to 0.2 eV per atom above measured ones, but those of Pt's alloys with Cr or Fe (CrPt₃, FePt, FePt₃ and Fe₃Pt) lay about as far below."], "structure": {"cell": {"a": 7.063, "b": 4.081, "c": 10.21}, "sites": [["Y", "2a", 0, 0, 0], ["Y", "2b", 0.5, 0, 0.1218], ["Co", "2a", 0, 0, 0.273], ["Ir", "2b", 0.5, 0, 0.8427], ["Al", "4c", 0.1857, 0, 0.72], ["Al", "4c", 0.2966, 0, 0.3953]], "relaxed_in": "r²SCAN", "before_relaxation": {"source": "a calculated one from the Open Quantum Materials Database", "space_group": "Amm2", "cell": {"a": 7.082, "b": 4.083, "c": 10.171}, "sites": [["Y", "2a", 0, 0, 0], ["Y", "2b", 0.5, 0, 0.1227], ["Co", "2a", 0, 0, 0.2757], ["Ir", "2b", 0.5, 0, 0.8421], ["Al", "4c", 0.1859, 0, 0.7179], ["Al", "4c", 0.2961, 0, 0.3994]]}}, "values": {"formation_energy_eV_per_atom": -0.705, "energy_above_hull_meV_per_atom": 53, "cohesive_energy_eV_per_atom": 5.01, "band_gap_eV": 0.0, "states_at_fermi_level_per_eV_per_atom": 0.66, "unenhanced_sommerfeld_coefficient_mJ_per_K2_per_mol_of_atoms": 1.55, "density_g_per_cm3": 6.06, "volume_Å3_per_atom": 18.39, "magnetic_order": "none", "formation_energy_with_spin_orbit_eV_per_atom": -0.704, "band_gap_with_spin_orbit_eV": 0.0, "states_at_fermi_level_with_spin_orbit_per_eV_per_atom": 0.63, "dimensions_of_bonding": 3, "is_polar": true, "nearest_neighbours_Å": {"Co–Al": 2.44, "Ir–Al": 2.55, "Y–Co": 2.79, "Y–Ir": 2.85}, "neighbours": {"Y1": "3 Co (1 at 2.79 and 2 at 3.09 Å) and 10 Al (4 at 3.11, 2 at 3.14 and 4 at 3.31 Å)", "Y2": "3 Ir (1 at 2.85 and 2 at 3.04 Å) and 10 Al (2 at 3.14, 4 at 3.18 and 4 at 3.40 Å)", "Co": "6 Al (2 at 2.44 and 4 at 2.49 Å) and 3 Y (1 at 2.79 and 2 at 3.09 Å)", "Ir": "6 Al at 2.55 Å and 3 Y (1 at 2.85 and 2 at 3.04 Å)", "Al1": "2 Co at 2.49 Å, 1 Ir at 2.55 Å, 3 Al (1 at 2.62 and 2 at 2.82 Å) and 5 Y (1 at 3.14, 2 at 3.18 and 2 at 3.31 Å)", "Al2": "1 Co at 2.44 Å, 2 Ir at 2.55 Å, 3 Al (2 at 2.82 and 1 at 2.87 Å) and 5 Y (2 at 3.11, 1 at 3.14 and 2 at 3.40 Å)"}, "shortest_distances_of_other_pairs_Å": {"Y–Y": 3.74}, "lowest_mixture_of_other_formulas": [{"formula": "Y2IrAl3", "space_group": "P6_3/mmc", "share_of_atoms": 0.75, "formation_energy_eV_per_atom": -0.832, "structure_is_from": "OQMD"}, {"formula": "CoAl", "space_group": "Pm-3m", "share_of_atoms": 0.25, "formation_energy_eV_per_atom": -0.537, "structure_is_from": "the Materials Project"}], "energy_above_that_mixture_meV_per_atom": 53}, "notes_on_the_results": {"notes": ["The formation energy is relative to hcp Y (ferromagnetic in r²SCAN, unlike the real metal; the moments lower that metal by about 40 meV per Y atom), ferromagnetic fcc Co (lower in r²SCAN than its usual form), fcc Ir and fcc Al.", "No lower state came from starting with parallel or opposed spins."]}, "run_times": {"relaxation_and_ground_state": ["The learned potential PET-OMat, first guess at the structure, which DFT may not use (8 atoms): 9 s on 4 vCPUs (AMD EPYC).", "r²SCAN single point, 8 runs (8 atoms): from 10 s (240 k-points, light settings) to 23 s (240 k-points, spin-polarised, light settings) on 4 vCPUs (AMD EPYC), summing to 2.2 min.", "r²SCAN single point, 4 runs (16 atoms, spin-polarised, light settings): from 14 s (120 k-points) to 36 s (150 k-points) on 16 vCPUs, summing to 82 s.", "r²SCAN relaxation, 2 runs (8 atoms): 14 s (600 k-points, 4 steps) and 15 s (300 k-points, 7 steps) on 16 vCPUs (AMD EPYC).", "r²SCAN single point with band energies (8 atoms, 288 k-points, bands at 286 k-points): 11 s on 16 vCPUs (AMD EPYC).", "r²SCAN single point with density of states (8 atoms, 144 k-points, 1,152-point k-mesh for the density of states): 9 s on 16 vCPUs (AMD EPYC).", "r²SCAN+SOC single point with density of states (8 atoms, 144 k-points, 1,152-point k-mesh for the density of states): 27 s on 16 vCPUs (AMD EPYC).", "Together these used 52 vCPU-minutes."]}}